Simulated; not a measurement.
{"series": "Films of NbRh (space group Pmma) with diffuse faces", "what_changes": "the face and the current's direction", "about": "These values are gathered from the members' own records, and the series may have further members that aren't given here. A pair of members is compared in the methods that have both. The methods disagree on it if two put it in opposite orders, each by more than any stated margin, and it's otherwise too close to tell if one is within that margin. Signs are counted likewise. A percentage is null where the mean size is within the margin. Agreement between methods doesn't show that they're right.", "quantities": [{"quantity": "the resistivity at 10 nm and 295 K, in µΩ cm", "methods_and_checks": ["Plane-wave PAW DFT, on perfect crystals, each at its functional's own 0 K lattice. Each film or square line is a flawless single crystal at 295 K, with the bulk's bands, and with walls that are assumed to scatter every electron diffusely. Grain boundaries, liners, surface states and confinement are left out, so the narrowest widths only show that model's limit. It's solved in the relaxation-time approximation, in which each state takes the transport time of the nearest patch of the Fermi surface in the bulk's full Boltzmann solution for scattering by phonons. A mean is over 192 evenly spread orientations, as for long grains in series. This model passed its lab check on elemental metals' films. With diffuse faces the main method differed from 16 measured rises in resistivity of thin single-crystal films, of 6 elemental metals and nearly all from one laboratory, by 39% on average (12 too low), where our limit for passing is 50%, and gave about half of the one magnet's. It differed from 12 less certain values by a factor of 1.5 on average. An earlier study of this model missed a stricter limit on more films. Lines are unchecked. No compound has a firm check. The indices count a conventional cell whose a, b and c are 13.68, 2.84 and 4.83 Å. Its lattice has imaginary harmonic phonons at 295 K in r²SCAN, RPBE and r²SCAN with spin–orbit coupling, of up to 8.3i meV. Whether the real crystal keeps this structure wasn't calculated."], "members": [{"member": "(001), with the current along [010]", "PBEsol": 34.3}, {"member": "(001), with the current at right angles to [010]", "PBEsol": 55.8}, {"member": "(100), with the current along [010]", "PBEsol": 33.5}, {"member": "(100), with the current at right angles to [010]", "PBEsol": 28.2}, {"member": "(010), with the current along [001]", "PBEsol": 27.9}, {"member": "(010), with the current at right angles to [001]", "PBEsol": 53.4}, {"member": "(110), with the current along [001]", "PBEsol": 28.0}, {"member": "(110), with the current at right angles to [001]", "PBEsol": 53.0}, {"member": "(101), with the current along [010]", "PBEsol": 34.2}, {"member": "(101), with the current at right angles to [010]", "PBEsol": 53.0}, {"member": "(011), with the current along [01-1]", "PBEsol": 31.0}, {"member": "(011), with the current at right angles to [01-1]", "PBEsol": 54.4}, {"member": "(111), with the current along [01-1]", "PBEsol": 31.0}, {"member": "(111), with the current at right angles to [01-1]", "PBEsol": 53.9}]}]}